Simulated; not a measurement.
{"formula": "Na2Ba2B10O17(OH)2", "space_group": "C2", "property": "relaxed structure and formation energy", "method": {"name": "r²SCAN", "program": "dft", "known_error": "On oxides and halides in our tests, it missed measured formation enthalpies by 0.07 eV per atom and volumes by 1% on average. Its competing phases and elements may have used any of our builds. Put on one zero, their energies agreed within 0.13 meV per atom in nine of ten, but about one magnetic run in fifty ended in another state."}, "notes": ["The hull is built from a list of measured and predicted phases of these elements, in the same method. Most of those were relaxed by a learned potential and then loosely by DFT, which in a few left the potential's cell as it was.", "A label such as Na1 counts that element's sites, in the structure's order.", "Our list of phases has no other structure of this formula, so none was compared.", "The gap in r²SCAN is typically 20 to 30% too narrow, by our tests."], "values": {"formation_energy_eV_per_atom": -2.595, "energy_above_hull_meV_per_atom": 0, "cohesive_energy_eV_per_atom": 6.22, "band_gap_eV": 5.47, "gap_is_direct": true, "least_direct_gap_eV": 5.47, "density_g_per_cm3": 3.42, "volume_Å3_per_atom": 10.18, "magnetic_order": "none", "dimensions_of_bonding": 3, "is_polar": true, "nearest_neighbours_Å": {"H–O": 0.99, "B–O": 1.35, "Na–O": 2.37, "Ba–O": 2.71}, "neighbours": {"Na1": "6 O (2 at 2.37, 2 at 2.41 and 2 at 2.58 Å)", "Na2": "8 O (6 at 2.47 to 2.71 and 2 at 3.08 Å) [4 more O at 3.55 to 3.65 Å]", "Ba": "11 O at 2.71 to 3.01 Å", "H": "1 O at 0.99 Å, facing 1 O at 1.79 Å (O–H···O 154°)", "B1 and B5": "3 O at 1.35 to 1.38 Å", "B2, B3 and B4": "4 O at 1.44 to 1.52 Å", "O1, O3, O8 and O9": "2 B at 1.38 to 1.48 Å (121 to 141° apart) and 2 Ba at 2.71 to 3.01 Å", "O2 and O4": "2 B at 1.37 to 1.50 Å (121 to 123° apart), 1 Na at 2.41 to 2.53 Å and 1 Ba at 2.79 to 2.90 Å", "O5": "2 B at 1.35 and 1.50 Å (121° apart) and 1 Ba at 2.73 Å", "O6 and O7": "2 B at 1.36 to 1.52 Å (118 to 121° apart) and 2 Na at 2.37 to 2.71 Å", "O10": "1 H at 0.99 Å, 1 B at 1.38 Å, 1 Ba at 2.80 Å and 1 Na at 3.08 Å"}, "shortest_distances_of_other_pairs_Å": {"Na–B": 2.96, "Ba–B": 3.1, "Na–Na": 3.24}, "lowest_mixture_of_other_formulas": [{"formula": "NaBaB5O9", "space_group": "P2_1/c", "share_of_atoms": 0.503, "formation_energy_eV_per_atom": -2.725, "structure_is_from": "the Materials Project"}, {"formula": "Ba2B6O9(OH)4", "space_group": "P2_1", "share_of_atoms": 0.286, "formation_energy_eV_per_atom": -2.437, "structure_is_from": "the Materials Project"}, {"formula": "Na8B12O20(OH)4", "space_group": "P2_1/c", "share_of_atoms": 0.137, "formation_energy_eV_per_atom": -2.335, "structure_is_from": "the Materials Project"}, {"formula": "NaBaB9O15", "space_group": "R3c", "share_of_atoms": 0.074, "formation_energy_eV_per_atom": -2.695, "structure_is_from": "the Materials Project"}], "energy_above_that_mixture_meV_per_atom": -8}, "measured": ["Measured at an unlisted temperature: a = 11.455 Å, b = 6.675 Å, c = 9.360 Å and β = 93.68° (Kristallografiya 47, 30, 2002; COD 1532212). The relaxed volume is 0.2% smaller. In the measured cell, the relaxed fractional coordinates put every atom but H within 0.04 Å of its measured place, and every H within 0.19 Å. A measured place of H is often rough, above all where it was found with X-rays, which hardly see H and put it too near the atom that it is bonded to.", "Measured: volume 10.20 Å³/atom (diffraction)."], "structure": {"cell": {"a": 11.452, "b": 6.678, "c": 9.339, "beta": 93.68}, "sites": [["Na", "2a", 0, -0.0026, 0], ["Na", "2a", 0, 0.4821, 0], ["Ba", "4c", 0.1685, 0.1899, 0.3934], ["H", "4c", 0.2119, 0.8559, 0.828], ["B", "4c", 0.0325, 0.5194, 0.6735], ["B", "4c", 0.0521, 0.8854, 0.6365], ["B", "4c", 0.1173, 0.7515, 0.23], ["B", "4c", 0.1637, 0.2086, 0.7245], ["B", "4c", 0.2485, 0.2507, 0.9721], ["O", "2b", 0, 0.9582, 0.5], ["O", "4c", 0.0295, 0.9024, 0.2491], ["O", "4c", 0.066, 0.3236, 0.6517], ["O", "4c", 0.069, 0.5475, 0.2591], ["O", "4c", 0.0942, 0.6741, 0.6232], ["O", "4c", 0.1404, 0.7506, 0.0718], ["O", "4c", 0.1501, 0.2236, 0.8834], ["O", "4c", 0.1588, 0.001, 0.6759], ["O", "4c", 0.2257, 0.7962, 0.3131], ["O", "4c", 0.2285, 0.2788, 0.1146]], "relaxed_in": "r²SCAN", "before_relaxation": {"source": "a measured one from the Crystallography Open Database", "space_group": "C2", "cell": {"a": 11.455, "b": 6.675, "c": 9.36, "beta": 93.68}, "sites": [["Na", "2a", 0, 0, 0], ["Na", "2a", 0, 0.4793, 0], ["Ba", "4c", 0.1689, 0.1916, 0.3932], ["H", "4c", 0.211, 0.8376, 0.843], ["B", "4c", 0.0328, 0.5188, 0.6722], ["B", "4c", 0.0531, 0.8859, 0.6359], ["B", "4c", 0.1176, 0.7518, 0.2323], ["B", "4c", 0.1645, 0.2086, 0.7221], ["B", "4c", 0.2489, 0.2469, 0.9695], ["O", "2b", 0, 0.9566, 0.5], ["O", "4c", 0.0293, 0.9031, 0.2497], ["O", "4c", 0.0653, 0.3233, 0.6508], ["O", "4c", 0.0701, 0.5475, 0.2621], ["O", "4c", 0.0953, 0.6756, 0.6234], ["O", "4c", 0.1409, 0.7491, 0.074], ["O", "4c", 0.1504, 0.2234, 0.8821], ["O", "4c", 0.1589, 0.0021, 0.6732], ["O", "4c", 0.2261, 0.7985, 0.315], ["O", "4c", 0.2293, 0.2739, 0.1124]]}}, "notes_on_the_results": {"notes": ["DFT reaches this structure both by itself and after a learned potential has taken the relaxation's first steps. No distortion of lower symmetry was looked for, except any that an order of spins or orbitals brings, so the crystal may be unstable against one.", "Through its 6 O, Na1 shares edges with 2 Na and 2 B, and corners with 2 Ba and 8 B. Through its 8 O, Na2 shares edges with 2 Na, 2 Ba and 4 B, and corners with 6 B. Through its 11 O, Ba shares faces with 1 Ba and 1 B, edges with 1 Na, 2 Ba and 5 B, and corners with 1 Na and 8 B. Through its 3 to 4 O, each B shares a face with 0 to 1 Ba, edges with 0 to 2 Na and 0 to 3 Ba, and corners with 0 to 3 Na, 0 to 3 Ba and 2 to 4 B (B–O–B 118 to 141°).", "The formation energy is relative to bcc Na, bcc Ba, H₂ molecules, α-rhombohedral B and O₂ molecules.", "The relaxed crystal is itself among the listed phases, one from the Materials Project, and the Materials Project or the COD lists a sample in its space group.", "No moments survive from a start with parallel spins.", "The band gap is direct, at Γ."]}, "run_times": {"relaxation_and_ground_state": ["The learned potential PET-MAD, first guess at the structure, which DFT may not use (35 atoms): 25 s on 4 vCPUs (AMD EPYC).", "r²SCAN single point, 3 runs (35 atoms): from 17 s (30 k-points, spin-polarised) to 20 s (120 k-points) on 16 vCPUs (AMD EPYC), summing to 57 s.", "r²SCAN relaxation, 2 runs (35 atoms): 16 s (18 k-points, 7 steps) and 17 s (30 k-points, 6 steps) on 16 vCPUs (AMD EPYC).", "r²SCAN single point with band energies (35 atoms, 30 k-points, bands at 66 k-points): 22 s on 16 vCPUs (AMD EPYC).", "r²SCAN single point with band energies (35 atoms, 30 k-points, bands at 5 k-points): 32 s on 4 vCPUs (AMD EPYC).", "Together these used 34 vCPU-minutes."]}}